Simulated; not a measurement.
{"material": "amorphous Y₀.₈Si₀.₂O₁.₃₇N₀.₁₅ on GaN", "family": "amorphous insulators on GaN and silicon carbide", "design": {"channel": "GaN", "host": "Y", "guest": "Si", "share": 0.2, "nitrogen": 0.1}, "what": "band alignment of amorphous Y₀.₈Si₀.₂O₁.₃₇N₀.₁₅ on GaN(0001)", "method": "The line-up is the mean of 10 stacks in r²SCAN, and the insulator's edges are the median of 6 vibrating cells in dielectric-dependent PBE0. All were quenched with the learned potential PET-MAD. The channel's edges are HSE06's, with spin–orbit coupling. The code is our DFT code, but for the channel's lattice and spin–orbit shift and the permittivity, which are VASP's. The interfaces are abrupt, with no interlayer. A stack has a gap if r²SCAN gives it over 0.3 eV at its one k-point. The others are averaged in, and the barriers are unsound if they are the majority. The optical permittivity is from r²SCAN in VASP.", "check_against_measurements": {"summary": "Barriers for holes were compared with 18 photoemission values from three groups, mostly of simple oxides on GaN. A change of insulator within one group's values was 0.63 eV off, against 1.03 eV for predicting no change, but among the metal oxides alone it was hardly better than predicting no change. Barriers for electrons failed the same check (1.6 eV off, no better than no change), and oxynitrides, the interface's own dipole and the other properties are unchecked.", "properties": {"barrier for holes": {"bar": "missed, with an error in a change of 0.63 eV, where 0.5 was allowed and predicting no change gives 1.03", "least_change_taken_as_resolved": "0.65 eV"}}, "failed": {"barrier for electrons": "an error in a change of 1.63 eV, against a bar of 0.50 and 1.60 for predicting no change"}}, "known_limit": "Against 12 measured cases on GaN and SiC, ten of this method's conduction edges were within about 0.8 eV, as often high as low. MgO's was about 3 eV too low, and that of an oxide of Al and Ti 1.5 eV too high. So a change in the barrier for electrons between insulators was no better than predicting none.", "caveats": ["By our own rule, a cell is partly crystallised if its cations' strongest Bragg peak is over half a perfect crystal's. Glassy ones have 0.15 to 0.4 of it, and some lie between.", "The hybrid's gaps of these glasses can miss those of real films by about 2 eV either way. Silica's is 9.9 eV against a measured 8.9 (Afanas'ev and Stesmans, 2000), and MgO's barriers on GaN are 2.3 eV for holes and 0.1 for electrons, against a measured 1.2 and 2.8 (Supardan and colleagues, 2019)."], "percent_of_stacks_with_a_gap": 100.0, "channel_gap_ev": 3.154, "values": {"electron_barrier_ev": 1.944, "hole_barrier_ev": 0.145, "insulator_gap_ev": 5.243, "density_g_cm3": 4.619, "optical_permittivity": 3.712}, "standard_errors_of_sampling": {"electron_barrier_ev": 0.152, "hole_barrier_ev": 0.209, "insulator_gap_ev": 0.154, "density_g_cm3": 0.028, "optical_permittivity": 0.024}, "partly_crystallised_but_counted_with_the_rest": {"stacks": "0 of 10", "cells_of_the_glass": "0 of 6"}, "definitions": "The barrier for holes is the channel's valence edge less the insulator's, and that for electrons is the insulator's conduction edge less the channel's. By our own rule, the glass's valence edge passes over one filled level for every 20 anions, which in oxides usually puts it 0.2 to 0.7 eV under the highest, and with nitrogen can put it further. Its conduction edge passes over up to as many empty levels that are spread over fewer than ten atoms.", "run_times": ["r²SCAN and HSE06 on the channel's crystal in our DFT code (4 atoms): 11 s on 16 vCPUs (Intel Xeon).", "melt, quench and vibrations of the glass with PET-MAD, 6 runs (101 atoms): 1,606 to 2,241 s each on 4 vCPUs (AMD EPYC).", "r²SCAN relaxation of the glass in our DFT code, 6 runs (101 atoms): 169 to 1,424 s each on 16 vCPUs (Intel Xeon).", "levels of the glass in our DFT code, once with HSE06 and twice with dielectric-dependent PBE0, 6 runs (101 atoms): 273 to 439 s each on 16 vCPUs (Intel Xeon).", "melt and quench of the insulator on the channel with PET-MAD, 10 runs (290 atoms): 866 to 1,976 s each on 16 vCPUs (AMD EPYC, Intel Xeon).", "r²SCAN relaxation of the stack in our DFT code, 10 runs (380 atoms): 335 to 1,634 s each on 16 vCPUs (Intel Xeon)."]}